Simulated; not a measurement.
{"formula": "YRh3O6", "space_group": "Cmmm", "property": "surface energy and work function", "of": {"face": "(1 1 0)", "terminations": ["O, with 2 Rh at 0.41 Å beneath it as cut", "2 O, with YRh at 0.93 Å beneath it as cut"]}, "method": {"name": "r²SCAN on a slab", "program": "dft", "known_error": "In our r²SCAN tests on four faces of Fe and Ni, work functions were 0.25 to 1.0 eV too low, and Fe's mean surface energy matched measurement; other magnets' are untested."}, "notes": ["The slab was started in the crystal's magnetic order, and no other was tried at the face.", "The surface stress is rough: in our test on one face of a metal, it went from 0.8 to 1.9 N/m with the mesh and the thickness.", "The moments are sizes, for each element's outermost atoms, however deep those lie. Each is within a sphere whose radius is about 0.4 of its atom's shortest bond, so a change in that bond at the face changes the value by that alone.", "The cut breaks 10.0 Rh–O (1.95 to 2.02 Å) and 5.0 Y–O (2.50 Å) bonds per nm², for the two new faces together.", "The slab's two sides differ, so its energy and stress are their means, and any pair of numbers is in the order of the terminations.", "The slab is bare and stoichiometric. A learned potential (PET-OMat) chose its cut and starting positions, from which r²SCAN relaxed it, with its middle held. A reconstruction may have been missed, and no other thickness was tried.", "The remaining notes are on the crystal's structure and ground state.", "Without a U, r²SCAN can turn an insulating oxide or halide with moments into a metal.", "r²SCAN can give a metal moments that are too large, or that the real one lacks, and can choose the wrong order."], "caution": "The crystal's structure or ground state is in some doubt; see the notes after the results.", "structure": {"cell": {"a": 7.114, "b": 10.032, "c": 3.256}, "sites": [["Y", "2a", 0, 0, 0], ["Rh", "2b", 0.5, 0, 0], ["Rh", "4f", 0.25, 0.25, 0.5], ["O", "4j", 0, 0.1547, 0.5], ["O", "8p", 0.2021, 0.3685, 0]], "relaxed_in": "r²SCAN", "starting_structure": "a calculated one from the Alexandria database", "slab": {"atoms": 80, "thickness_A": 11.6, "surface_cell": {"a": 6.15, "b": 13.02, "gamma": 90.0}}}, "values": {"mean_surface_energy_J_per_m2": 1.52, "work_function_eV": [3.91, 6.38], "mean_tensile_surface_stress_averaged_over_directions_N_per_m": 1.8, "outer_atoms_move_out_from_slab_middle_A": [{"O": -0.02}, {"O": -0.08}], "moment_within_spheres_of_topmost_atoms_μB": [{"Rh": {"least": 0, "greatest": 0.56}}, {"Rh": {"least": 0, "greatest": 0.52}}], "their_moment_within_spheres_in_the_crystal_μB": [{"Rh": {"least": 0, "greatest": 0.7}}, {"Rh": 0.04}]}, "ground_state": {"method": "r²SCAN", "program": "dft", "energy_above_hull_meV_per_atom": 40, "magnetic_order": "antiferromagnetic"}, "notes_on_the_results": {"notes": ["Another cut of this face gives 1.6 J/m², as the mean of its two sides.", "The remaining notes are on the crystal's structure and ground state.", "A non-collinear magnetic order, of which none was calculated, is likely to be lower.", "In its magnetic order, a distortion shifts atoms by up to 0.03 Å, which is averaged out in the structure that is given.", "The ground state leaves out spin–orbit coupling, which is strong on Rh, and can change or remove the moments, and with them the order and any gap."]}, "run_times": {"this_property": ["The learned potential PET-OMat, first guess at the structure, which DFT may not use (40 atoms): 12 s on 4 vCPUs (AMD EPYC).", "The learned potential PET-OMat, screening and relaxations of candidate slabs, 5 runs: from 6 s (at most 96 atoms) to 5.8 min (at most 142 atoms, 3 faces) on 16 vCPUs (AMD EPYC), summing to 18 min.", "r²SCAN relaxation in a fixed cell, 5 runs (spin-polarised, cell with vacuum): from 1.8 min (40 atoms, 36 k-points, 5 steps) to 16 min (80 atoms, 18 k-points, 7 steps) on 16 vCPUs (Intel Xeon), summing to 37 min.", "r²SCAN single point, 8 runs (spin-polarised): from 90 s (40 atoms, 81 k-points, cell with vacuum) to 22 min (120 atoms, 30 k-points, cell with vacuum) on 16 vCPUs, summing to 56 min.", "Together these used 30 vCPU-hours.", "These runs were for 5 cuts of its faces together."]}}